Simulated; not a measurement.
{"formula": "NdYNBr3", "space_group": "C2/m", "property": "relaxed structure and formation energy", "method": {"name": "r²SCAN+rVV10", "program": "our DFT code", "known_error": "On layered crystals in our tests, it missed measured formation enthalpies by 0.08 eV per atom and volumes by 1.9% on average. Its competing phases and elements may have used any of our builds. Put on one zero, their energies agreed within 0.13 meV per atom in nine of ten, but about one magnetic run in fifty ended in another state."}, "notes": ["A learned potential took the relaxation's first steps, and DFT finished it. No distortion of lower symmetry was looked for, except any that an order of spins or orbitals brings, so the crystal may be unstable against one.", "The hull is built from a list of measured and predicted phases of these elements, in the same method. Most of those were relaxed by a learned potential and then loosely by DFT, which in a few left the potential's cell as it was.", "A label such as Br1 counts that element's sites, in the structure's order.", "Our list of phases has no other structure of this formula, so none was compared.", "Nd is calculated as trivalent, with its 4f electrons held in the core, so their moment and levels are left out. Its PAW file is pslibrary's, regenerated with an added f projector that was set by agreement with VASP.", "Holding 4f in the core leaves false steps in formation energy from one lanthanide to the next. The energy above the hull mostly cancels these steps. A frozen 4f shell overstates the lanthanides' contraction. In our r²SCAN tests against measured cells, insulators' volumes were typically 2% too large with Pr or Nd and 1 to 2% too small with Dy to Tm, against 0.5% too large with Y, La or Lu.", "The gap in r²SCAN+rVV10 is usually too narrow, but the 4f levels that are left out, above all Pr's and Tb's, can really lie inside a wide gap, and make the real one narrower still."], "structure": {"cell": {"a": 16.882, "b": 3.953, "c": 11.152, "beta": 120.4}, "sites": [["Nd", "4i", 0.1348, 0, 0.2875], ["Y", "4i", 0.4189, 0, 0.0436], ["N", "4i", 0.4287, 0, 0.8506], ["Br", "4i", 0.0538, 0, 0.7477], ["Br", "4i", 0.2235, 0, 0.1126], ["Br", "4i", 0.3411, 0, 0.4837]], "relaxed_in": "r²SCAN+rVV10", "before_relaxation": {"source": "a calculated one from the Open Quantum Materials Database", "space_group": "C2/m", "cell": {"a": 18.601, "b": 3.971, "c": 11.804, "beta": 124.5}, "sites": [["Nd", "4i", 0.1363, 0, 0.2854], ["Y", "4i", 0.4268, 0, 0.0401], ["N", "4i", 0.4275, 0, 0.8502], ["Br", "4i", 0.0401, 0, 0.7547], ["Br", "4i", 0.2114, 0, 0.1131], ["Br", "4i", 0.3331, 0, 0.4884]]}}, "values": {"formation_energy_eV_per_atom": -2.117, "energy_above_hull_meV_per_atom": 14, "band_gap_eV": 2.09, "gap_is_direct": false, "least_direct_gap_eV": 2.67, "density_g_per_cm3": 5.04, "volume_Å3_per_atom": 26.74, "magnetic_order_without_4f_moments": "none", "dimensions_of_bonding": 2, "is_polar": false, "nearest_neighbours_Å": {"Y–N": 2.22, "Nd–N": 2.4, "Y–Br": 2.91, "Nd–Br": 3.0}, "neighbours": {"Nd": "2 N at 2.40 Å (111° apart) and 5 Br at 3.00 to 3.09 Å", "Y": "2 N at 2.22 and 2.24 Å (83° apart), 5 Br (4 at 2.91 and 1 at 3.75 Å) and 1 Y at 3.34 Å", "N": "2 Y at 2.22 and 2.24 Å and 2 Nd at 2.40 Å", "Br1": "2 Y at 2.91 Å and 1 Nd at 3.01 Å", "Br2": "3 Y (2 at 2.91 and 1 at 3.75 Å) and 1 Nd at 3.00 Å", "Br3": "3 Nd (1 at 3.03 and 2 at 3.09 Å)"}, "shortest_distances_of_other_pairs_Å": {"Nd–Y": 3.82, "Nd–Nd": 3.95}, "lowest_mixture_of_other_formulas": [{"formula": "NdBr3", "space_group": "Cmcm", "share_of_atoms": 0.667, "formation_energy_eV_per_atom": -2.178, "structure_is_from": "the Materials Project"}, {"formula": "YN", "space_group": "Fm-3m", "share_of_atoms": 0.333, "formation_energy_eV_per_atom": -2.035, "structure_is_from": "the Materials Project"}], "energy_above_that_mixture_meV_per_atom": 14}, "notes_on_the_results": {"notes": ["Through its 2 N and 5 Br, Nd shares edges with 4 Nd and 4 Y, and a corner with 1 Y. Through its 2 N and 5 Br, Y shares edges with 4 Nd and 5 Y, and a corner with 1 Nd.", "The strongest bonds, judged by their lengths, form layers, and the shortest contact between those is Br–Br at 3.64 Å.", "The formation energy is relative to double hcp Nd, hcp Y (ferromagnetic in r²SCAN+rVV10, unlike the real metal; the moments lower that metal by about 40 meV per Y atom), N₂ molecules and solid Br₂.", "No moments survive from a start with parallel spins.", "The band gap is indirect, from the zone-boundary point k = (0.5, 0.5, 0) to the zone-boundary point k = (1, 0, 0). The least direct gap lies at the zone-boundary point k = (1, 0, 0). Here k is in the reciprocal axes of the conventional cell."]}, "run_times": {"relaxation_and_ground_state": ["The learned potential PET-OMat, first guess at the structure, which DFT may not use (12 atoms): 12 s on 4 vCPUs (AMD EPYC).", "Our DFT code, r²SCAN+rVV10 single point (12 atoms, 24 k-points, spin-polarised): 35 s on 4 vCPUs (Intel Xeon).", "Our DFT code, r²SCAN+rVV10 relaxation, 3 runs (12 atoms): from 8 s (36 k-points, 2 steps) to 19 s (144 k-points, 2 steps) on 16 vCPUs (Intel Xeon), summing to 40 s.", "Our DFT code, r²SCAN+rVV10 single point with band energies (12 atoms, 36 k-points, bands at 60 k-points): 8 s on 16 vCPUs (Intel Xeon).", "Our DFT code, r²SCAN+rVV10 single point with band energies (12 atoms, 36 k-points, bands at 14 k-points): 26 s on 4 vCPUs (Intel Xeon).", "Together these used 18 vCPU-minutes."]}}